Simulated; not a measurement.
{"formula": "Ba4Cu3Ge20", "space_group": "Pm-3n", "property": "the elastic constants, and the bulk, shear and Young's moduli, in a hybrid", "method": {"name": "small strains in a hybrid, starting from the crystal as relaxed in PBE0", "program": "dft", "run_in": "PBE0", "as_run": ["The DFT code strained the relaxed crystal in PBE0. Its stresses are corrected for a coarse k-mesh by runs of r²SCAN. r²SCAN has next to no gap there, so that correction is rough. With unscreened exchange a metal's shear constants may be further off. In our tests of HSE06 on six metals, a third fewer k-points along each axis of the coarse mesh moved the bulk modulus by up to 1% and the shear modulus by up to 17%."], "by_quantity": ["elastic constant C₁₁, elastic constant C₁₂, elastic constant C₁₃, elastic constant C₃₃, elastic constant C₄₄, elastic constant C₆₆, isotropic Poisson's ratio, isotropic shear modulus, isotropic Young's modulus: PBE0; perhaps far from converged in the k-mesh"], "in_general": "The crystal is strained slightly along each independent direction, in the hybrid that relaxed it and its own magnetic order. Each cell's atoms are relaxed on a coarse k-mesh, and r²SCAN's change of stress on a fine one corrects for that, except in a magnetic or correlated insulator, or where a strain nearly closes r²SCAN's gap. The moduli are Hill's means at 0 K. The DFT code relaxes the crystal and each strained cell's atoms, and gives the stresses. Our own scripts combine them and fit the constants.", "caveats": ["A hybrid's shear constants of a metal may be far from converged on this k-mesh, and any instability may be the mesh's. In one test in PBE0, C₁₁ − C₁₂ ran from −29 to +86 GPa over five meshes.", "Those differ slightly, which adds to the error of any difference between the runs, and can by itself fail a check."]}, "caution": "Some of these results are doubtful; see the notes after them.", "structure": {"cell": {"a": 10.707}, "sites": [["Ba", "2a", 0, 0, 0], ["Ba", "6c", 0.25, 0, 0.5], ["Cu", "6d", 0.25, 0.5, 0], ["Ge", "16i", 0.183, 0.183, 0.183], ["Ge", "24k", 0, 0.119, 0.3147]], "relaxed_in": "PBE0", "starting_structure": "a measured one from the Crystallography Open Database"}, "values": {"bulk_modulus_in_GPa": 64, "shear_modulus_in_GPa": 24, "Young's_modulus_in_GPa": 65}, "notes_on_the_results": {"notes": ["The DFT code strained the relaxed crystal in PBE0. Its stresses are corrected for a coarse k-mesh by runs of r²SCAN. r²SCAN has next to no gap there, so that correction is rough. With unscreened exchange a metal's shear constants may be further off. In our tests of HSE06 on six metals, a third fewer k-points along each axis of the coarse mesh moved the bulk modulus by up to 1% and the shear modulus by up to 17%.", "Elastic constants in GPa (atoms relaxed under strains of about 2%): C₁₁ = 87.2, C₁₂ = 52.0, C₄₄ = 30.0.", "A polycrystal, by Hill's mean: bulk modulus 63.8 GPa, shear modulus 24.2 GPa, Young's modulus 64.5 GPa, Poisson's ratio 0.33.", "A strain moves atoms by up to 0.18 Å, so a constant may depend on the strain's size.", "Held at PBE0's lattice and not its own, and with its atoms relaxed, r²SCAN gives a bulk modulus of 63.2 GPa and a shear modulus of 32.4 GPa."]}, "run_times": {"this_calculation": ["r²SCAN relaxation in a fixed cell for the elastic constants, 3 runs (54 atoms, 6×6×6 k-mesh): from 8.0 min (3 steps) to 68 min (8 steps) on 16 vCPUs, summing to 2.1 h.", "PBE0 relaxation in a fixed cell for the elastic constants, 2 runs (54 atoms, 4 k-points, 5 steps): 70 s to 1.9 min each on 32 vCPUs (AMD EPYC).", "r²SCAN single point for the elastic constants, 2 runs (54 atoms, 4 k-points): 61 to 62 s each on 4 vCPUs (Intel Xeon).", "r²SCAN single point for the elastic constants, 2 runs (54 atoms, 6×6×6 k-mesh): 6.8 to 8.1 min each on 16 vCPUs (AMD EPYC).", "Together these used 39 vCPU-hours."]}}